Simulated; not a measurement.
{"formula": "Ni2CoPdTe6", "space_group": "R3", "property": "electric field gradients and quadrupole couplings", "method": {"name": "r²SCAN", "program": "our DFT code", "known_error": "In our tests on 74 crystals, none a known magnet or with a U, 83 quadrupole couplings lay typically 10% from the measured ones, but small ones can be far off, and in four salts with nearly degenerate d orbitals Fe's Mössbauer splittings were mostly 1.6 to 3 times too large."}, "notes": ["The gradients are for atoms at rest. Vzz is the tensor's principal value of largest size. A coupling is the size of eQVzz/h, for the isotope's tabulated quadrupole moment Q (Stone, IAEA, INDC(NDS)-0833, 2021). A site's number counts its element's sites in the structure's order.", "Spin–orbit coupling is left out, which can move the gradients at and beside Te. In our tests it moved some heavy elements' by next to nothing, and Bi's in Bi₂Se₃ by over half.", "The gradient at Pd is what is left of large parts that cancel. In our repeats of gradients over 0.3 × 10²¹ V/m² that passed our other checks, our DFT code's and VASP's sizes differed by over a quarter at 3 of 36 sites of Pd and 12 of 55 of Pt.", "The gradients are those of the magnetic state, whose order, uneven filling of the orbitals or slight distortion can give a site a gradient or an asymmetry that the structure's symmetry forbids. Where it makes a site's atoms differ, the largest is given. An NQR line leaves out the hyperfine field of that order, which would split it."], "caution": "Some of these results are doubtful; see the notes after them.", "structure": {"cell": {"a": 6.701, "c": 17.109}, "sites": [["Ni", "3a", 0, 0, 0], ["Ni", "3a", 0, 0, 0.495], ["Co", "3a", 0, 0, 0.6925], ["Pd", "3a", 0, 0, 0.1942], ["Te", "9b", 0.0009, 0.3172, 0.0914], ["Te", "9b", 0.0267, 0.652, 0.2631]], "relaxed_in": "r²SCAN", "starting_structure": "a calculated one from the Alexandria database"}, "values": {"sites": {"Ni1": {"Vzz_1e21_V_per_m2": -0.31, "asymmetry": 0.0, "isotope": "61Ni", "quadrupole_coupling_size_MHz": 1.21, "highest_NQR_line_MHz": 0.605}, "Ni2": {"Vzz_1e21_V_per_m2": 0.37, "asymmetry": 0.0, "isotope": "61Ni", "quadrupole_coupling_size_MHz": 1.45, "highest_NQR_line_MHz": 0.726}, "Co": {"Vzz_1e21_V_per_m2": 0.24, "asymmetry": 0.0, "Vzz_axis": "along c", "isotope": "59Co", "quadrupole_coupling_size_MHz": 2.43, "highest_NQR_line_MHz": 0.52}, "Pd": {"Vzz_1e21_V_per_m2": 0.55, "asymmetry": 0.0, "isotope": "105Pd", "quadrupole_coupling_size_MHz": 8.81, "highest_NQR_line_MHz": 2.64}, "Te1": {"Vzz_1e21_V_per_m2": -26.6, "asymmetry": 0.08}, "Te2": {"Vzz_1e21_V_per_m2": -19.7, "asymmetry": 0.35}}}, "ground_state": {"method": "r²SCAN", "program": "our DFT code", "energy_above_hull_meV_per_atom": 74, "magnetic_order": "antiferromagnetic"}, "notes_on_the_results": {"notes": ["At Co, a coarser mesh of k-points changes the gradient by 19%.", "By Löwdin's projections, Co's d orbitals hold 7.98 electrons, and dxy + dx²−y² − (dxz + dyz)/2 − dz² is −0.03, with z along the axis of Vzz. These counts move charge from anions to cations, so they compare only between sites with like neighbours, and to about 0.03 electron. A positive imbalance makes Vzz more positive, but uneven p orbitals, which aren't counted, often outweigh it.", "The gradient at Ni1 and Ni2 is less sure than the known error says. In our repeats of gradients over 0.3 × 10²¹ V/m² that passed our other checks, our DFT code's and VASP's sizes differed by over a quarter at 17 of 48 sites of Ni and 12 of 44 of Ir, against 4% of all others.", "At Ni1, Ni2, Pd, Te1 and Te2, a coarser mesh of k-points may change the gradient by up to a quarter, or by 0.04 × 10²¹ V/m² where it is small.", "The remaining notes are on the crystal's structure and ground state.", "DFT often gives a metal weak moments that the real one lacks, so this one's may not be real."]}, "run_times": {"this_property": ["Our DFT code, r²SCAN single point with electric field gradients, 2 runs (20 atoms, spin-polarised): 2.1 min (242 k-points) and 8.6 min (500 k-points) on 16 vCPUs.", "Our DFT code, r²SCAN single point (20 atoms, 242 k-points, spin-polarised): 88 s on 16 vCPUs (AMD EPYC).", "Together these used 3.3 vCPU-hours."]}}